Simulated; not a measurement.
{"formula": "BaZrWO6", "space_group": "P-31c", "property": "large polarons", "method": {"name": "r²SCAN, by Fröhlich's model and Feynman's solution of it, from the band masses, the Born charges and the vibrations at Γ", "program": "dft", "known_error": "In our tests on six simple semiconductors and halides, the electrons' coupling lay within 20% of the value that follows from measurements in five (listed by Devreese, arXiv:cond-mat/0004497) and was half of it in CuCl (whose measured phonon we took from memory), and holes, edges of d or f bands and compounds of Pb, Bi or Po weren't tested."}, "notes": ["Spin–orbit coupling is left out. Where an edge is made of the levels of W, other than s levels, it can change that carrier's mass severalfold, and the other values change with the mass.", "Masses are in electron masses, at the polar phonons' energy from each band edge, and α is the Fröhlich coupling. The model leaves out short-range forces, which can trap a carrier whatever its α.", "Here k is in the reciprocal vectors of the cell that is given.", "The remaining notes are on the crystal's structure and ground state.", "In a wide-gap oxide of Ti, V, Nb, Ta, Mo or W, the gap in r²SCAN is typically 0 to 15% below the measured edge of absorption, by our tests."], "structure": {"cell": {"a": 5.416, "c": 11.268}, "sites": [["Ba", "2b", 0, 0, 0], ["Zr", "2c", "1/3", "2/3", 0.25], ["W", "2d", "2/3", "1/3", 0.25], ["O", "12i", 0.0226, 0.4018, 0.6517]], "relaxed_in": "r²SCAN", "starting_structure": "a calculated one from the Alexandria database"}, "values": {"electron_frohlich_coupling": 4.91, "electron_polaron_binding_meV": 325, "electron_polaron_mass_m_e": 9.1, "hole_frohlich_coupling": 3.63, "hole_polaron_binding_meV": 232, "hole_polaron_mass_m_e": 2.8, "mean_longitudinal_polar_phonon_meV": 61}, "ground_state": {"method": "r²SCAN", "program": "dft", "energy_above_hull_meV_per_atom": 91, "magnetic_order": "none"}, "notes_on_the_results": {"notes": ["ε∞ is 3.83 and ε₀ is 17.5, and 1/ε∞ − 1/ε₀, as a mean over directions, is 0.204. The longitudinal polar modes that screen most lie between 15 and 89 meV. One mean stands for them only roughly.", "Electrons, at Γ: the conductivity mass is 2.3, and α uses ⟨√m⟩² = 2.4. Summed over the polar modes, α is 4.91, and with a mean phonon of 62 meV the length √(ħ/2mω) is 5.1 Å. The polaron is bound by 325 meV, and its mass is 9.1. So heavy a carrier, with so short a length, may really be a small polaron, which this model doesn't describe. Another valley at a point near k = (0.67, −0.33, 0.31), 0.06 eV further from the gap, is left out.", "Holes, at Γ: the conductivity mass is 1.3, and α uses ⟨√m⟩² = 1.3. Summed over the polar modes, α is 3.63, and with a mean phonon of 61 meV the length √(ħ/2mω) is 7.1 Å. The polaron is bound by 232 meV, and its mass is 2.8."]}, "run_times": {"this_property": ["r²SCAN DFPT Γ-point phonons, permittivity and Born charges with their ground state (18 atoms, 48 k-points, further k-points of its own for the field's response): 39 s on 16 vCPUs (Intel Xeon).", "r²SCAN single point with band energies (18 atoms, 48 k-points, bands at 56 k-points): 12 s on 16 vCPUs (Intel Xeon).", "r²SCAN single point with band energies, 4 runs (18 atoms, 48 k-points): from 16 s (bands at 7 k-points) to 22 s (bands at 21 k-points) on 4 vCPUs (Intel Xeon), summing to 77 s.", "Together these used 19 vCPU-minutes."]}}